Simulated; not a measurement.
{"formula": "P2O5", "space_group": "Fdd2", "property": "band gap", "method": {"name": "HSE06, without phonons or spin–orbit coupling, but for the values that name the coupling", "program": "dft"}, "notes": ["The remaining notes are on the crystal's structure and ground state.", "A real form can lie above another if it is made at high pressure or temperature. DFT can also misrank two forms, as r²SCAN puts rutile above anatase, and hcp Co above bcc."], "structure": {"cell": {"a": 8.136, "b": 16.367, "c": 5.321}, "sites": [["P", "16b", 0.0801, 0.0753, 0], ["O", "8a", 0, 0, 0.1431], ["O", "16b", 0.071, 0.3636, 0.4747], ["O", "16b", 0.0843, 0.3062, 0.0188]], "relaxed_in": "r²SCAN", "starting_structure": "a measured one from the Crystallography Open Database"}, "values": {"band_gap_eV": 7.63, "gap_type": "direct", "valence_top_at": "Γ", "conduction_bottom_at": "Γ", "least_direct_gap_eV": 7.63, "band_gap_with_spin_orbit_eV": 7.63}, "measured": ["Measured on P2O5 (amorphous): optical gap 8.6 eV (UV absorption edge)."], "ground_state": {"method": "r²SCAN", "program": "dft", "energy_above_hull_meV_per_atom": 7, "band_gap_eV": 6.42, "magnetic_order": "none"}, "notes_on_the_results": {"notes": ["Spin–orbit coupling doesn't change the gap in r²SCAN on this structure, and so is taken not to change HSE06's.", "The remaining notes are on the crystal's structure and ground state.", "The crystal lies 7 meV per atom above another structure of this formula, a measured one (COD 2003536) in space group Pnma, whose strongest bonds, judged by their lengths, form layers."], "on_the_method": {"known_error": "In our tests on 19 crystals other than halides to which it gave over 6 eV, HSE06 missed the measured gap, mostly an edge of absorption, by 0.65 eV on average, and was usually too narrow."}}, "run_times": {"this_property": ["HSE06 single point with band energies (14 atoms, 32 k-points, bands at 1 k-point): 15 s on 16 vCPUs (AMD EPYC).", "r²SCAN+SOC single point with band energies (14 atoms, 48 k-points, with a search for the band edges): 72 s on 16 vCPUs (Intel Xeon).", "Together these used 23 vCPU-minutes.", "Of these, the runs added for a study of the band edges with spin–orbit coupling used 19 vCPU-minutes."]}}